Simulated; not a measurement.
{"formula": "LiC5H3O2N4·2H2O", "space_group": "P1", "property": "Seebeck coefficient against doping and temperature", "of": {"carriers": "holes"}, "method": {"name": "Boltzmann equation at a constant relaxation time, on r²SCAN's bands with spin–orbit coupling and without rVV10", "program": "The DFT code and BoltzTraP2 26.3.1", "known_error": "In our only tests with gaps over 1 eV in r²SCAN, on three oxides and TiCoSb, whose gaps reach 2.2 eV, it fell short of all 14 measured coefficients, typically by a third."}, "notes": ["BoltzTraP2 interpolated the bands from 190 k-points that symmetry leaves distinct, and misses further points near the edges by about 1 meV.", "Each mass is that of one parabolic band with as many holes and the same conductivity or Seebeck coefficient.", "The values without an axis are for grains of all orientations side by side. In so low a symmetry the axes are the conductivity's principal ones, which are found anew at each doping and temperature.", "While one sign of carrier conducts, the coefficient depends on how the relaxation time changes with energy, and not on its length. The second set of values has scattering in proportion to the density of states, which in doped crystals missed measurements by more, nearly always falling short, and sometimes had the wrong sign.", "The highest power factor is sought among the dopings of 10¹⁷ to 10²¹ per cm³ that give the coefficient the carriers' own sign, and leave the Fermi level within 0.5 eV of the gap.", "Doping only moves the Fermi level in the static crystal's bands, which is crude at 10²¹ per cm³. Phonon drag and polarons are left out, and whether the crystal can be so doped or so heated isn't calculated.", "The remaining notes are on the crystal's structure and ground state.", "The gap in r²SCAN+rVV10 is typically 20 to 30% too narrow, by our tests."], "caution": "Some of these results are doubtful; see the notes after them.", "structure": {"cell": {"a": 4.434, "b": 5.44, "c": 8.351, "alpha": 105.48, "beta": 103.2, "gamma": 94.7}, "sites": [["Li", "1a", -0.0038, 0.0018, 0.0005], ["C", "1a", 0.1162, 0.6483, 0.5011], ["C", "1a", 0.2314, 0.6192, 0.7643], ["C", "1a", 0.7942, 0.9838, 0.5326], ["C", "1a", 0.93, 0.7681, 0.264], ["C", "1a", 0.9769, 0.822, 0.6062], ["O", "1a", 0.3772, 0.2153, 0.166], ["O", "1a", 0.6456, 0.1468, 0.6044], ["O", "1a", 0.7402, 0.2554, 0.9455], ["O", "1a", 0.8858, 0.7556, 0.1067], ["N", "1a", 0.0528, 0.8007, 0.7713], ["N", "1a", 0.1019, 0.6138, 0.3342], ["N", "1a", 0.2767, 0.5209, 0.6047], ["N", "1a", 0.7877, 0.9469, 0.3617], ["H", "1a", 0.3025, 0.3752, 0.2219], ["H", "1a", 0.3364, 0.5517, 0.8715], ["H", "1a", 0.4111, 0.3791, 0.5733], ["H", "1a", 0.4986, 0.2528, 0.0886], ["H", "1a", 0.6471, 0.0503, 0.2973], ["H", "1a", 0.6917, 0.2129, 0.8187], ["H", "1a", 0.8249, 0.4414, 0.993]], "relaxed_in": "r²SCAN+rVV10", "starting_structure": "a measured one from the Crystallography Open Database"}, "values": {"net_doping_per_cm3": [1e+18, 1e+19, 1e+20, 1e+21], "seebeck_coefficient_microvolt_per_K": {"300 K": [733, 535, 338, 150], "600 K": [779, 580, 382, 180], "900 K": [790, 591, 392, 188]}, "seebeck_coefficient_with_scattering_by_density_of_states_microvolt_per_K": {"300 K": [660, 462, 266, 89], "600 K": [740, 542, 344, 147], "900 K": [767, 568, 370, 168]}, "seebeck_coefficient_by_axis_microvolt_per_K": {"best conducting": {"300 K": [740, 542, 345, 157], "600 K": [784, 586, 387, 185], "900 K": [793, 595, 396, 191]}, "second": {"300 K": [720, 522, 325, 136], "600 K": [767, 569, 370, 168], "900 K": [781, 582, 383, 179]}, "third": {"300 K": [725, 526, 330, 142], "600 K": [774, 575, 376, 174], "900 K": [786, 587, 388, 184]}}, "conductivity_over_relaxation_time_1e18_per_ohm_m_s": {"300 K": [0.0032, 0.032, 0.32, 2.7], "600 K": [0.0018, 0.018, 0.18, 1.6], "900 K": [0.0012, 0.012, 0.12, 1.1]}, "conductivity_over_relaxation_time_by_axis_1e18_per_ohm_m_s": {"best conducting": {"300 K": [0.006, 0.06, 0.59, 5.1], "600 K": [0.0035, 0.035, 0.35, 3.1], "900 K": [0.0025, 0.025, 0.24, 2.2]}, "second": {"300 K": [0.0024, 0.024, 0.23, 1.9], "600 K": [0.0012, 0.012, 0.12, 1.0], "900 K": [0.00079, 0.0079, 0.078, 0.69]}, "third": {"300 K": [0.0014, 0.014, 0.13, 1.1], "600 K": [0.00072, 0.0072, 0.071, 0.62], "900 K": [0.00048, 0.0048, 0.047, 0.42]}}, "fermi_level_below_the_valence_band_top_eV": {"300 K": [-0.16, -0.1, -0.04, 0.03], "600 K": [-0.39, -0.27, -0.15, -0.02], "900 K": [-0.62, -0.44, -0.26, -0.08]}, "conductivity_mass_in_electron_masses": {"300 K": [8.7, 8.7, 8.9, 11], "600 K": [15, 15, 16, 18], "900 K": [23, 23, 23, 25]}, "seebeck_mass_in_electron_masses": {"300 K": [6.4, 6.4, 6.4, 6.1], "600 K": [4.6, 4.6, 4.5, 4.0], "900 K": [3.3, 3.3, 3.3, 2.9]}, "highest_power_factor_over_relaxation_time_1e10_W_per_m_K2_s": {"300 K": 6.3, "600 K": 5.2, "900 K": 3.9}, "doping_at_that_power_factor_per_cm3": {"300 K": 7e+20, "600 K": 8e+20, "900 K": 8e+20}, "seebeck_coefficient_at_that_power_factor_microvolt_per_K": {"300 K": 180, "600 K": 200, "900 K": 205}, "gap_of_these_bands_eV": 3.52}, "ground_state": {"method": "r²SCAN+rVV10", "program": "dft", "energy_above_hull_meV_per_atom": 81, "magnetic_order": "none"}, "notes_on_the_results": {"notes": ["The holes are so heavy that they may hop rather than move in bands, which the calculation assumes.", "The bands have a gap of 3.52 eV, against a gap of 3.52 eV without spin–orbit coupling.", "Within 0.3 eV of their top, the valence bands have maxima at the zone-boundary point k = (0.5, 0, 0) (one valley). Here k is in the reciprocal axes of the conventional cell. Valleys with a barrier of under 15 meV between them count as one.", "The remaining notes are on the crystal's structure and ground state.", "Its volume ends 5% smaller than in the measured structure from which it began. The calculation leaves out thermal and zero-point expansion."]}, "run_times": {"this_property": ["r²SCAN single point (21 atoms, 60 k-points): 13 s on 4 vCPUs (AMD EPYC).", "r²SCAN single point (21 atoms, 216 k-points): 14 s on 16 vCPUs (AMD EPYC).", "r²SCAN single point with band energies, 2 runs (21 atoms, 60 k-points): 7 s (bands at 36 k-points) and 14 s (bands at 196 k-points) on 16 vCPUs (AMD EPYC).", "r²SCAN+SOC single point with band energies, 2 runs (21 atoms, 60 k-points): 35 s (bands at 121 k-points) and 77 s (bands at 109 k-points) on 16 vCPUs.", "BoltzTraP2, band interpolation and Boltzmann transport (21 atoms, 3 bands, 190 irreducible k-points): 3 s on 4 vCPUs (AMD EPYC).", "BoltzTraP2, band interpolation and search for valleys (21 atoms, 3 bands, 190 irreducible k-points): 2 s on 4 vCPUs (AMD EPYC).", "Together these used 40 vCPU-minutes."]}}